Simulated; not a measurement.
{"formula": "Cr2MnC", "space_group": "Cmcm", "property": "plasma frequency and Fermi velocity", "method": {"name": "r²SCAN", "program": "The DFT code and BoltzTraP2 26.3.1", "known_error": "In our tests on 28 metals, its plasma frequencies missed the measured ones by 13% in the median and were mostly too high, most of all in the magnets Fe and FeSn, at 1.7 and 2.6 times the measured."}, "notes": ["BoltzTraP2 interpolated the bands from 1470 irreducible k-points. The sums over the Fermi surface are at 300 K, without spin–orbit coupling. The plasma frequency is Drude's, unscreened. All electrons are taken to have one mean free path λ, which isn't calculated. Correlations that make electrons heavier are left out.", "These are the figures of the magnetic order that is given, and can change much with that order.", "The remaining notes are on the crystal's structure and ground state.", "r²SCAN puts the magnetic metals Cr, Fe and Co too low in energy beside many of their compounds, so one that has been made can seem unstable, most of all where that element is among its competing phases.", "r²SCAN can give a metal moments that are too large, or that the real one lacks, and can choose the wrong order."], "values": {"plasma_frequency_eV": 2.45, "rms_fermi_velocity_1e5_m_per_s": 1.74, "resistivity_times_mean_free_path_1e-16_ohm_m2": 15.7, "lowest_plasma_frequency_eV": 1.59, "highest_plasma_frequency_eV": 2.88, "resistivity_times_mean_free_path_along_best_axis_1e-16_ohm_m2": 11.5, "resistivity_times_mean_free_path_along_worst_axis_1e-16_ohm_m2": 41.3}, "structure": {"cell": {"a": 2.85, "b": 8.666, "c": 6.606}, "sites": [["Cr", "8f", 0, 0.1503, 0.0631], ["Mn", "4c", 0, 0.4328, 0.25], ["C", "4c", 0, 0.7502, 0.25]], "relaxed_in": "r²SCAN", "starting_structure": "a calculated one from the Alexandria database"}, "ground_state": {"method": "r²SCAN", "program": "dft", "energy_above_hull_meV_per_atom": 92, "magnetic_order": "antiferromagnetic"}, "notes_on_the_results": {"notes": ["The plasma frequency is 2.88 eV along a, 2.68 along c and 1.59 along b, with a root mean square of 2.45. On their own k-mesh, these sums have 0.78 states per eV and atom at the Fermi level.", "The resistivity times λ is 11.5 × 10⁻¹⁶ Ω m² along a, 12.5 along c and 41.3 along b, with a harmonic mean of 15.7."]}, "run_times": {"this_property": ["r²SCAN single point with band energies, 10 runs (16 atoms, 600 k-points, spin-polarised): from 33 s (bands at 90 k-points) to 56 s (bands at 320 k-points) on 16 vCPUs (AMD EPYC), summing to 7.6 min.", "BoltzTraP2, band interpolation and Boltzmann transport, 4 runs (16 atoms): from 5 s (16 bands, 90 irreducible k-points) to 18 s (18 bands, 1,470 irreducible k-points) on 4 vCPUs (AMD EPYC), summing to 37 s.", "Together these used 2.1 vCPU-hours."]}}